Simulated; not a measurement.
{"series": "Zn clusters on monolayer 1T-SnS₂", "what_changes": "the number of atoms", "about": "These values are gathered from the members' own records, and the series may have further members that aren't given here. A pair of members is compared in the methods that have both. The methods disagree on it if two put it in opposite orders, each by more than any stated margin, and it's otherwise too close to tell if one is within that margin. Signs are counted likewise. A percentage is null where the mean size is within the margin. Agreement between methods doesn't show that they're right.", "quantities": [{"quantity": "heaped less flat, for the whole cluster (positive if flat is lower), in eV", "methods_and_checks": ["Slab DFT in our DFT code, on the lowest flat and heaped clusters that a search with learned potentials and DFT found. Each semilocal method relaxed those, and any hybrid's or VASP's values are single points. A positive binding is a gain. One that breaks or much stretches a bond of the slab counts as reacted, and is used only where no other was found, or where most clusters react. A cluster is heaped if an atom sits on top of others, or stands over 1.2 Å above one and clearly further from the slab, so an upright one counts. Any other is called flat, and can be tilted, puckered or even three-dimensional. Either may be a saddle. This method missed our own marks against measurements. In r²SCAN+rVV10, dimers' binding on metals had a median error of 47% (0.09 eV; always guessing the measured median gives 34%), too strong in 6 of 14, with the right sign in 10 of 11 changes over 0.1 eV. Lone atoms' binding, nearly all on metals, had a median error of 26% (0.53 eV; always guessing the measured median gives 15%), too strong in 21 of 26, with the right sign in 48 of 62 changes over 0.1 eV. Whether the flat cluster of six is the lower gave the observed wetting in 50 of 59 pairs, and wrongly said 'wets' in 9 and 'does not wet' in 0, while guessing that metals alone are wetted gets 50. No nitride, silica or passivated face was among these. The search can miss a form's lowest cluster, and the slab, its mesh or a sheet's cell can be too small. A search of twice the effort from another seed, on 25 random pairs whose surface mostly stays intact, ended over 0.1 eV lower for 8 of 129 structures and as much higher for 1 (by at most 1.2 eV, or 11% of that one's binding against free atoms). It found 6 forms that the first hadn't, and missed 3. With a denser mesh (and a metal one layer thicker) or a wider sheet, the binding per atom of 12 clusters of four against free atoms moved by at most 0.09 eV (2%). Heaped less flat moved by at most 0.11 eV (10% of its mean size), but for one case whose new search missed the lowest heap, by 2.0 eV."], "members": [{"member": "2 atoms", "note": "Its flat form's atoms differ in height by 1.0 Å, so that form isn't a level layer. Its own record lists doubts.", "r²SCAN+rVV10": -0.38, "PBEsol": -0.22, "HSE06+D3(BJ)": -0.62}, {"member": "3 atoms", "note": "Its flat form's atoms differ in height by 1.2 Å, so that form isn't a level layer. Its own record lists doubts.", "r²SCAN+rVV10": 0.0, "PBEsol": 0.0, "rev-vdW-DF2": 0.0}, {"member": "4 atoms", "note": "Its flat form's atoms differ in height by 1.0 Å, so that form isn't a level layer. Its own record lists doubts.", "r²SCAN+rVV10": 0.19, "PBEsol": 0.18, "rev-vdW-DF2": 0.15, "HSE06+D3(BJ)": 0.49}, {"member": "5 atoms", "note": "Its flat form's atoms differ in height by 1.2 Å, so that form isn't a level layer. A reacted structure lies 0.4 eV lower in r²SCAN+rVV10. Its own record lists doubts.", "r²SCAN+rVV10": -0.02, "PBEsol": -0.05, "rev-vdW-DF2": 0.02}, {"member": "6 atoms", "note": "Its flat form's atoms differ in height by 1.2 Å, so that form isn't a level layer. Its own record lists doubts.", "r²SCAN+rVV10": 0.02, "PBEsol": -0.08, "rev-vdW-DF2": -0.01, "HSE06+D3(BJ)": 0.19}], "agreement": {"margin": 0.05, "all methods": {"on_each_member's_sign": {"agree": 2, "disagree": 1, "too_close_to_tell": 2}, "on_each_pair's_order": {"agree": 7, "disagree": 0, "too_close_to_tell": 3}}, "PBEsol against r²SCAN+rVV10": {"on_each_member's_sign": {"agree": 2, "disagree": 0, "too_close_to_tell": 3}, "on_each_pair's_order": {"agree": 7, "disagree": 0, "too_close_to_tell": 3}, "mean_difference": 0.004, "mean_absolute_difference_as_percent_of_the_mean_size": 49.2, "mean_absolute_difference_in_changes_between_members_as_percent_of_their_mean_size": 46.6}, "rev-vdW-DF2 against r²SCAN+rVV10": {"on_each_member's_sign": {"agree": 1, "disagree": 0, "too_close_to_tell": 3}, "on_each_pair's_order": {"agree": 3, "disagree": 0, "too_close_to_tell": 3}, "mean_difference": -0.0075, "mean_absolute_difference_as_percent_of_the_mean_size": 47.8, "mean_absolute_difference_in_changes_between_members_as_percent_of_their_mean_size": 41.5}, "HSE06+D3(BJ) against r²SCAN+rVV10": {"on_each_member's_sign": {"agree": 2, "disagree": 0, "too_close_to_tell": 1}, "on_each_pair's_order": {"agree": 3, "disagree": 0}, "mean_difference": 0.0767, "mean_absolute_difference_as_percent_of_the_mean_size": 120.3, "mean_absolute_difference_in_changes_between_members_as_percent_of_their_mean_size": 94.7}}}, {"quantity": "binding of the last atom, against a lone adatom, in eV", "methods_and_checks": ["Slab DFT in our DFT code, on the lowest flat and heaped clusters that a search with learned potentials and DFT found. Each semilocal method relaxed those, and any hybrid's or VASP's values are single points. A positive binding is a gain. One that breaks or much stretches a bond of the slab counts as reacted, and is used only where no other was found, or where most clusters react. A cluster is heaped if an atom sits on top of others, or stands over 1.2 Å above one and clearly further from the slab, so an upright one counts. Any other is called flat, and can be tilted, puckered or even three-dimensional. Either may be a saddle. This method missed our own marks against measurements. In r²SCAN+rVV10, dimers' binding on metals had a median error of 47% (0.09 eV; always guessing the measured median gives 34%), too strong in 6 of 14, with the right sign in 10 of 11 changes over 0.1 eV. Lone atoms' binding, nearly all on metals, had a median error of 26% (0.53 eV; always guessing the measured median gives 15%), too strong in 21 of 26, with the right sign in 48 of 62 changes over 0.1 eV. Whether the flat cluster of six is the lower gave the observed wetting in 50 of 59 pairs, and wrongly said 'wets' in 9 and 'does not wet' in 0, while guessing that metals alone are wetted gets 50. No nitride, silica or passivated face was among these. The search can miss a form's lowest cluster, and the slab, its mesh or a sheet's cell can be too small. A search of twice the effort from another seed, on 25 random pairs whose surface mostly stays intact, ended over 0.1 eV lower for 8 of 129 structures and as much higher for 1 (by at most 1.2 eV, or 11% of that one's binding against free atoms). It found 6 forms that the first hadn't, and missed 3. With a denser mesh (and a metal one layer thicker) or a wider sheet, the binding per atom of 12 clusters of four against free atoms moved by at most 0.09 eV (2%). Heaped less flat moved by at most 0.11 eV (10% of its mean size), but for one case whose new search missed the lowest heap, by 2.0 eV."], "members": [{"member": "2 atoms", "note": "Its flat form's atoms differ in height by 1.0 Å, so that form isn't a level layer. Its own record lists doubts.", "r²SCAN+rVV10": 0.67, "PBEsol": 0.2, "rev-vdW-DF2": 0.45, "HSE06+D3(BJ)": 1.08}, {"member": "3 atoms", "note": "Its flat form's atoms differ in height by 1.2 Å, so that form isn't a level layer. Its own record lists doubts.", "r²SCAN+rVV10": 0.5, "PBEsol": 0.38, "rev-vdW-DF2": 0.21}, {"member": "4 atoms", "note": "Its flat form's atoms differ in height by 1.0 Å, so that form isn't a level layer. Its own record lists doubts.", "r²SCAN+rVV10": 0.62, "PBEsol": 0.31, "rev-vdW-DF2": 0.37}, {"member": "5 atoms", "note": "Its flat form's atoms differ in height by 1.2 Å, so that form isn't a level layer. A reacted structure lies 0.4 eV lower in r²SCAN+rVV10. Its own record lists doubts.", "r²SCAN+rVV10": 0.15, "PBEsol": 0.12, "rev-vdW-DF2": -0.14}, {"member": "6 atoms", "note": "Its flat form's atoms differ in height by 1.2 Å, so that form isn't a level layer. Its own record lists doubts.", "r²SCAN+rVV10": 1.01, "PBEsol": 0.67, "rev-vdW-DF2": 0.67}], "agreement": {"margin": 0.05, "all methods": {"on_each_member's_sign": {"agree": 4, "disagree": 1}, "on_each_pair's_order": {"agree": 7, "disagree": 3}}, "PBEsol against r²SCAN+rVV10": {"on_each_member's_sign": {"agree": 5, "disagree": 0}, "on_each_pair's_order": {"agree": 7, "disagree": 2, "too_close_to_tell": 1}, "mean_difference": -0.254, "mean_absolute_difference_as_percent_of_the_mean_size": 43.1, "mean_absolute_difference_in_changes_between_members_as_percent_of_their_mean_size": 58.2}, "rev-vdW-DF2 against r²SCAN+rVV10": {"on_each_member's_sign": {"agree": 4, "disagree": 1}, "on_each_pair's_order": {"agree": 9, "disagree": 0, "too_close_to_tell": 1}, "mean_difference": -0.278, "mean_absolute_difference_as_percent_of_the_mean_size": 47.1, "mean_absolute_difference_in_changes_between_members_as_percent_of_their_mean_size": 14.8}}}, {"quantity": "energy per atom over the bulk metal, in eV", "methods_and_checks": ["Slab DFT in our DFT code, on the lowest flat and heaped clusters that a search with learned potentials and DFT found. Each semilocal method relaxed those, and any hybrid's or VASP's values are single points. A positive binding is a gain. One that breaks or much stretches a bond of the slab counts as reacted, and is used only where no other was found, or where most clusters react. A cluster is heaped if an atom sits on top of others, or stands over 1.2 Å above one and clearly further from the slab, so an upright one counts. Any other is called flat, and can be tilted, puckered or even three-dimensional. Either may be a saddle. This method missed our own marks against measurements. In r²SCAN+rVV10, dimers' binding on metals had a median error of 47% (0.09 eV; always guessing the measured median gives 34%), too strong in 6 of 14, with the right sign in 10 of 11 changes over 0.1 eV. Lone atoms' binding, nearly all on metals, had a median error of 26% (0.53 eV; always guessing the measured median gives 15%), too strong in 21 of 26, with the right sign in 48 of 62 changes over 0.1 eV. Whether the flat cluster of six is the lower gave the observed wetting in 50 of 59 pairs, and wrongly said 'wets' in 9 and 'does not wet' in 0, while guessing that metals alone are wetted gets 50. No nitride, silica or passivated face was among these. The search can miss a form's lowest cluster, and the slab, its mesh or a sheet's cell can be too small. A search of twice the effort from another seed, on 25 random pairs whose surface mostly stays intact, ended over 0.1 eV lower for 8 of 129 structures and as much higher for 1 (by at most 1.2 eV, or 11% of that one's binding against free atoms). It found 6 forms that the first hadn't, and missed 3. With a denser mesh (and a metal one layer thicker) or a wider sheet, the binding per atom of 12 clusters of four against free atoms moved by at most 0.09 eV (2%). Heaped less flat moved by at most 0.11 eV (10% of its mean size), but for one case whose new search missed the lowest heap, by 2.0 eV."], "members": [{"member": "2 atoms", "note": "Its flat form's atoms differ in height by 1.0 Å, so that form isn't a level layer. Its own record lists doubts.", "r²SCAN+rVV10": 0.91, "PBEsol": 0.78, "rev-vdW-DF2": 0.49}, {"member": "3 atoms", "note": "Its flat form's atoms differ in height by 1.2 Å, so that form isn't a level layer. Its own record lists doubts.", "r²SCAN+rVV10": 0.85, "PBEsol": 0.69, "rev-vdW-DF2": 0.49}, {"member": "4 atoms", "note": "Its flat form's atoms differ in height by 1.0 Å, so that form isn't a level layer. Its own record lists doubts.", "r²SCAN+rVV10": 0.79, "PBEsol": 0.66, "rev-vdW-DF2": 0.45}, {"member": "5 atoms", "note": "Its flat form's atoms differ in height by 1.2 Å, so that form isn't a level layer. A reacted structure lies 0.4 eV lower in r²SCAN+rVV10. Its own record lists doubts.", "r²SCAN+rVV10": 0.85, "PBEsol": 0.68, "rev-vdW-DF2": 0.53}, {"member": "6 atoms", "note": "Its flat form's atoms differ in height by 1.2 Å, so that form isn't a level layer. Its own record lists doubts.", "r²SCAN+rVV10": 0.75, "PBEsol": 0.6, "rev-vdW-DF2": 0.45}], "agreement": {"margin": 0.04, "all methods": {"on_each_member's_sign": {"agree": 5, "disagree": 0}, "on_each_pair's_order": {"agree": 1, "disagree": 0, "too_close_to_tell": 9}}, "PBEsol against r²SCAN+rVV10": {"on_each_member's_sign": {"agree": 5, "disagree": 0}, "on_each_pair's_order": {"agree": 6, "disagree": 0, "too_close_to_tell": 4}, "mean_difference": -0.148, "mean_absolute_difference_as_percent_of_the_mean_size": 17.8, "mean_absolute_difference_in_changes_between_members_as_percent_of_their_mean_size": 28.9}, "rev-vdW-DF2 against r²SCAN+rVV10": {"on_each_member's_sign": {"agree": 5, "disagree": 0}, "on_each_pair's_order": {"agree": 2, "disagree": 0, "too_close_to_tell": 8}, "mean_difference": -0.348, "mean_absolute_difference_as_percent_of_the_mean_size": 41.9, "mean_absolute_difference_in_changes_between_members_as_percent_of_their_mean_size": 73.7}}}]}